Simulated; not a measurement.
{"fragment": "CH3C(CH)(CH3)NH2", "formula": "C4H9N", "face": "Ru(0001)", "about": "Part of a network of reactions for the thermal atomic layer deposition of Ru on itself. The slab was cut from the crystal at rev-vdW-DF2's lattice (a = 2.711, c = 4.276 Å), and is 6.4 Å thick, with its lowest 50% of atoms held. In rev-vdW-DF2's tests of this slab with Cl, CO and an adatom, a finer k-mesh than the energies' moved an energy of adsorption by up to 0.01 eV (0.5%), a wider cell (where the site was the same) by 0.01 eV (0.6%), and more held layers by 0.07 eV (3.3%), where the percentages are of those energies' mean size.", "method": "Plane-wave PAW DFT. rev-vdW-DF2 made the structures and vibrations, from starts that learned potentials proposed, and r²SCAN+rVV10, optB88-vdW and RPBE are single points on those structures. optB88-vdW is close kin to rev-vdW-DF2, so their agreement shows little, and RPBE has no dispersion, so it binds large fragments too weakly. A star marks what is adsorbed. Each fragment is alone in its cell on a clean face, where a film that grows is crowded and rough. Energies are electronic, with no zero-point energy unless they say so. The slab is Ru64, with its lowest 32 atoms held, in a cell of 1.02 nm² by 25 Å, with a dipole correction. Its k-mesh is 2×2 shifted for structures and 3×3 shifted for energies, which are extrapolated from a Gaussian smearing of 0.2 eV. Each energy had a search for lower electronic states. rev-vdW-DF2's also tested for a magnet, and the other methods have spin only where it found one. Free molecules and solids were relaxed in rev-vdW-DF2 too, in cells and meshes of their own, and each method has one cutoff for them and the slab. Atoms count as bonded within 1.22 times the sum of their covalent radii plus 0.1 Å, and hollows of different stacking aren't told apart. Wavenumbers are with the slab held still, so by the reduced mass the stretch of a bond to one of its atoms is too low, by up to about half where that atom is much the lighter.", "search": "The learned potential PET-MAD relaxed 112 starts, which were made by docking it at random sites. It then tried 96 changes to the lowest. Another learned potential relaxed 144 more starts. DFT relaxed 3 of the proposed structures.", "known_errors": ["Against 9 binding energies of H, O and small molecules on Ru, Rh and Ir, derived from measurements, the mean absolute error was 0.33 eV (29% of the mean size) in rev-vdW-DF2, 0.49 (43%) in r²SCAN+rVV10, 0.33 (29%) in optB88-vdW and 0.29 (25%) in RPBE. In rev-vdW-DF2, all of them were too strong. RPBE's error is mostly that of NH₃ and two alkanes, which it binds too weakly or not at all. In rev-vdW-DF2, 7 differences between them of over 0.2 eV (0.61 on average) were 25% off, and 100% had the right sign. So rev-vdW-DF2 missed our pass mark (0.2 eV and 25%, with differences under 50% off and 85% right in sign). Trends between faces are barely tested. No measured case had a halogen, a precursor or a large ligand, or was on Mo or a compound.", "A random 75 early fragments were searched again, about three times as hard and from another seed. In rev-vdW-DF2 that found a state over 0.1 eV lower (3% of a mean formation energy) in 6 of them, by at most 0.8 eV. The larger ones among them had had about 50 to 65 starts on PET-MAD, where later ones have 112."], "first_starts_that_became_something_else_on_PET-MAD": {"CH3C(C)(CH3)NH2* + H*": 2, "CH3CHC(CH3)NH2*": 1, "cyclo[C(CH3)2CHNH2]*": 1}, "formation_energy_eV": {"reaction": "4 CH4(g) + NH3(g) → CH3C(CH)(CH3)NH2* + 5 H2(g)", "rev-vdW-DF2": 1.76, "r²SCAN+rVV10": 1.95, "optB88-vdW": 1.82, "RPBE": 3.79, "range": "2.03 eV, 87% of their mean size (0.19 eV without RPBE)", "signs": "agree"}, "in_rev-vdW-DF2": {"bonded": "C to 3 Ru; N to 1 Ru", "bonds_to_the_slab_Å": {"C1–Ru(s)": [2.07, 2.08, 2.37], "N12–Ru(s)": [2.22]}, "own_bonds_Å": {"C1–H2": 1.16, "C1–C3": 1.54, "C3–C4": 1.53, "C3–C8": 1.53, "C3–N12": 1.52}, "bader_charge_e": -0.31, "bader_charges_e": {"C1": -0.43, "C3": 0.31, "C4": 0.01, "C8": 0.01, "N12": -0.96}, "work_function_eV": {"clean": 5.3, "with_it": 4.16}, "d_band_centre_of_the_bonded_atoms_when_clean_eV": -1.46, "largest_move_of_a_slab_atom_Å": 0.07, "wavenumbers_cm-1": "52 89 92 219 225 249 261 318 372 400 470 536 542 571 663 736 853 907 908 982 1011 1036 1119 1167 1248 1271 1341 1364 1421 1429 1439 1448 1559 2333 2921 2926 2994 2997 3010 3015 3326 3403", "poses_and_their_eV_above_it_on_the_structures_mesh": [["C to 3 Ru; N to 1 Ru", 0.0], ["C to 3 Ru; N to 1 Ru", 0.02], ["C to 3 Ru; H to 1 Ru; N to 1 Ru", 0.22]], "structure_Å": "C1 0.00 0.00 1.48; H2 -0.94 -0.54 1.90; C3 0.79 0.46 2.72; C4 -0.03 1.45 3.55; H5 0.51 1.75 4.46; H6 -0.27 2.35 2.96; H7 -0.99 0.99 3.85; C8 1.21 -0.74 3.58; H9 1.85 -1.42 3.01; H10 0.32 -1.30 3.89; H11 1.74 -0.40 4.49; N12 2.05 1.17 2.24; H13 2.08 2.13 2.62; H14 2.88 0.68 2.60; Ru(s) -1.64 -0.94 0.04; Ru(s) -0.31 1.45 0.03; Ru(s) 1.10 -0.99 0.03; Ru(s) 2.40 1.39 0.06"}, "run_times": ["a search for a fragment's poses with the learned potential PET-MAD (78 atoms): 506 s on 16 vCPUs (AMD EPYC).", "relaxations with a learned potential, and not DFT (78 atoms): 27 s on one shared H100.", "rev-vdW-DF2 relaxation of a slab, 4 runs (64 to 78 atoms): 29 to 181 s each on 16 vCPUs (AMD EPYC).", "rev-vdW-DF2 single point on a slab, with a search for lower electronic states, 3 runs (64 to 78 atoms): 18 to 448 s each on 16 vCPUs (AMD EPYC, Intel Xeon).", "r²SCAN+rVV10 single point on a slab, with a search for lower electronic states, 2 runs (64 to 78 atoms): 115 to 184 s each on 16 vCPUs (AMD EPYC).", "optB88-vdW single point on a slab, with a search for lower electronic states, 2 runs (64 to 78 atoms): 35 to 75 s each on 16 vCPUs (AMD EPYC).", "RPBE single point on a slab, with a search for lower electronic states, 2 runs (64 to 78 atoms): 31 to 54 s each on 16 vCPUs (AMD EPYC).", "rev-vdW-DF2 force constants of an adsorbate by finite differences in the DFT code, 3 runs (78 atoms): 488 to 534 s each on 16 vCPUs (AMD EPYC)."]}